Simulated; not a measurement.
{"formula": "La2AuZnGe2", "space_group": "Pmm2", "property": "Bader charges", "method": {"name": "r²SCAN, with Bader's analysis of the density", "program": "our DFT code", "known_error": "In our tests on over 100 crystals, our DFT code's and VASP's mean charges of an element differed by 0.01 e in the median, and by about 0.3 e at most, in perchlorates, where our DFT code's match a calculation with all the electrons."}, "notes": ["Sites are numbered by element in the order of the structure's list, and are given only where an element's atoms differ by 0.05 e or more.", "A Bader charge is not an oxidation state: in a salt it's usually smaller, and in an alloy it also counts how the atoms share the space.", "Our own script averages the atoms' charges, and gives any maximum of the density on a bond between two like atoms of a non-metal or metalloid to those atoms.", "Electrons between the atoms, as in an electride, count as an atom's unless the density has a maximum there.", "The values leave out spin–orbit coupling."], "caution": "The crystal's structure or ground state is in some doubt; see the notes after the results.", "structure": {"cell": {"a": 4.333, "b": 4.35, "c": 7.554}, "sites": [["La", "1a", 0, 0, 0], ["La", "1b", 0, 0.5, 0.4914], ["Au", "1c", 0.5, 0, 0.3329], ["Zn", "1d", 0.5, 0.5, 0.8289], ["Ge", "1c", 0.5, 0, 0.6722], ["Ge", "1d", 0.5, 0.5, 0.1537]], "relaxed_in": "r²SCAN", "starting_structure": "a calculated one, made by putting other elements into a structure from the Materials Project or the Crystallography Open Database and relaxing it with the learned potential PET-OMat"}, "values": {"mean_charges_e": {"La": 1.59, "Au": -1.16, "Zn": -0.33, "Ge": -0.84}, "charges_of_unlike_sites_e": {"La1": 1.55, "La2": 1.62, "Ge1": -0.92, "Ge2": -0.76}, "mean_basin_volumes_Å3": {"La": 23.1, "Au": 27.0, "Zn": 19.9, "Ge": 24.7}}, "ground_state": {"method": "r²SCAN", "program": "our DFT code", "energy_above_hull_meV_per_atom": 25, "magnetic_order": "ferromagnetic", "kind_of_order_is_decided_in_this_method": false}, "notes_on_the_results": {"notes": ["The remaining notes are on the crystal's structure and ground state.", "The magnetic order is undecided, since the lowest states are too close to rank with confidence. DFT often gives a metal weak moments that the real one lacks, so this one's may not be real."]}, "run_times": {"this_property": ["Our DFT code, r²SCAN single point with Bader charges (6 atoms, 630 k-points, spin-polarised): 3.2 min on 4 vCPUs (AMD EPYC)."]}}